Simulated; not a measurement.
{"formula": "Ca2Au7Sn", "space_group": "P-4m2", "property": "plasma frequency and Fermi velocity", "method": {"name": "r²SCAN", "program": "The DFT code and BoltzTraP2 26.3.1", "known_error": "In our tests on 28 metals, its plasma frequencies missed the measured ones by 13% in the median and were mostly too high, most of all in the magnets Fe and FeSn, at 1.7 and 2.6 times the measured."}, "notes": ["BoltzTraP2 interpolated the bands from 612 irreducible k-points. The sums over the Fermi surface are at 300 K, without spin–orbit coupling. The plasma frequency is Drude's, unscreened. All electrons are taken to have one mean free path λ, which isn't calculated. Correlations that make electrons heavier are left out."], "structure": {"cell": {"a": 4.049, "c": 13.296}, "sites": [["Ca", "2g", 0, 0.5, 0.2424], ["Au", "1a", 0, 0, 0], ["Au", "1b", 0.5, 0.5, 0], ["Au", "1c", 0.5, 0.5, 0.5], ["Au", "2g", 0, 0.5, 0.6527], ["Au", "2g", 0, 0.5, 0.8521], ["Sn", "1d", 0, 0, 0.5]], "relaxed_in": "r²SCAN", "starting_structure": "a calculated one from the Alexandria database"}, "values": {"plasma_frequency_eV": 4.37, "rms_fermi_velocity_1e5_m_per_s": 6.77, "resistivity_times_mean_free_path_1e-16_ohm_m2": 19.5, "lowest_plasma_frequency_eV": 4.18, "highest_plasma_frequency_eV": 4.46, "resistivity_times_mean_free_path_along_best_axis_1e-16_ohm_m2": 19.4, "resistivity_times_mean_free_path_along_worst_axis_1e-16_ohm_m2": 19.7}, "ground_state": {"method": "r²SCAN", "program": "dft", "energy_above_hull_meV_per_atom": 45, "magnetic_order": "none"}, "notes_on_the_results": {"notes": ["The plasma frequency is 4.46 eV in the ab plane and 4.18 along c, with a root mean square of 4.37. On their own k-mesh, these sums have 0.35 states per eV and atom at the Fermi level.", "The resistivity times λ is 19.4 × 10⁻¹⁶ Ω m² in the ab plane and 19.7 along c, with a harmonic mean of 19.5."]}, "run_times": {"this_property": ["r²SCAN single point with band energies (10 atoms, 196 k-points, bands at 45 k-points): 26 s on 4 vCPUs (AMD EPYC).", "r²SCAN single point with band energies, 6 runs (10 atoms, 196 k-points): from 16 s (bands at 243 k-points) to 2.4 min (bands at 320 k-points) on 16 vCPUs, summing to 5.1 min.", "BoltzTraP2, band interpolation and Boltzmann transport, 4 runs (10 atoms): from 7 s (8 bands, 45 irreducible k-points) to 13 s (9 bands, 612 irreducible k-points) on 4 vCPUs (Intel Xeon), summing to 40 s.", "Together these used 86 vCPU-minutes."]}}